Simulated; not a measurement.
{"formula": "BaSrRhAs", "space_group": "Amm2", "property": "orbital make-up of the electronic states", "method": {"name": "r²SCAN+rVV10, with Löwdin's projections of the states", "program": "our DFT code", "known_error": "In our tests on 61 crystals, our DFT code and VASP agreed within 0.05 eV on a centre and 1 point on a share nine times in ten, but another choice of orbitals often changes a share by 10 to 60% of itself, and typically moves a centre by 0.1 eV, or by 0.3 for an early metal's d and 0.7 for a metal's p."}, "notes": ["Our DFT code projects the states on free atoms' orbitals, made orthogonal by Löwdin's method, and our own script averages over energy, so counts and shares are approximate.", "A shell's centre is the mean energy of the middle 80% of its filled states, over all its element's atoms, and its marks are the means around their 10% and 90% points. Its count includes its share of the bonds, so a formally empty shell has one too.", "Energies are from the Fermi level, and states are counted down to −12 eV, or −17 for Ba 5p, As 4s and As 4p. A shell may have gaps between its marks, so its centre is a mean and needn't be a level. Weight in a distant band can pull a mark far out, and the centre too.", "Densities of states are of both spins, and are converged to about 5%, except beside narrow peaks and in dips. Those at the Fermi level are averaged over about 0.1 eV, so beside a steep edge they take in its tail.", "The rest of the states lies in shells that aren't named, such as most elements' outer s, or in no orbital, as between the atoms. Most metals' empty p shells aren't projected on, so their neighbours' counts and shares take in part of that weight.", "The empty d shells of Ba and Sr are projected on for the shares, and not for the counts.", "The d shells of Ba and Sr are wide enough to take in part of the neighbours' states, so their weight at the Fermi level can be too high.", "These states are calculated without spin–orbit coupling, which would split Ba 5p."], "caution": "The crystal's structure or ground state is in some doubt; see the notes after the results.", "values": {"filled_shells": {"Ba 5p": {"electrons_per_atom": 5.9, "centre_eV": -13.94, "lower_mark_eV": -14.1, "upper_mark_eV": -13.6}, "Rh 4d": {"electrons_per_atom": 8.9, "centre_eV": -1.95, "lower_mark_eV": -3.5, "upper_mark_eV": -1.0}, "As 4s": {"electrons_per_atom": 1.7, "centre_eV": -10.82, "lower_mark_eV": -11.1, "upper_mark_eV": -9.4}, "As 4p": {"electrons_per_atom": 4.5, "centre_eV": -2.88, "lower_mark_eV": -4.2, "upper_mark_eV": -0.9}}, "states_at_the_fermi_level_per_eV_per_atom": 0.094, "mean_states_per_eV_per_atom_in_ranges_from_the_fermi_level": {"−1.5 to 0 eV": 0.74, "−0.3 to 0 eV": 0.11, "0 to 0.3 eV": 0.21, "0 to 1.5 eV": 0.61}, "shares_at_the_fermi_level_percent": {"Ba 5d": 29, "Rh 4d": 29, "Sr 4d": 16, "As 4p": 14, "the rest": 12}, "states_at_the_fermi_level_per_eV_per_atom_of_its_element": {"Ba 5d": 0.11, "Sr 4d": 0.06, "Rh 4d": 0.11, "As 4s": 0.0, "As 4p": 0.052}}, "structure": {"cell": {"a": 4.679, "b": 4.755, "c": 10.003}, "sites": [["Ba", "2a", 0, 0, 0], ["Sr", "2b", 0.5, 0, 0.2972], ["Rh", "2a", 0, 0, 0.7058], ["As", "2b", 0.5, 0, 0.6109]], "relaxed_in": "r²SCAN+rVV10", "starting_structure": "a calculated one from the Alexandria database"}, "ground_state": {"method": "r²SCAN+rVV10", "program": "our DFT code", "energy_above_hull_meV_per_atom": 97, "magnetic_order": "none"}, "notes_on_the_results": {"notes": ["Within 1.5 eV of the Fermi level the density of states, per eV and atom and averaged over about 0.1 eV, is highest (1.92) at −1.40 eV. It stays above half of that from −2.38 to −1.18 eV, which reaches beyond those 1.5 eV. Within 1.5 eV of the Fermi level it is lowest (0.068) at −0.05 eV.", "The remaining notes are on the crystal's structure and ground state.", "The ground state's bands, in r²SCAN+rVV10, touch or overlap only slightly, and that functional can close a real gap."]}, "run_times": {"this_property": ["Our DFT code, r²SCAN+rVV10 single point with density of states, 2 runs (4 atoms, 8×8×8 k-mesh, 3,150-point k-mesh for the density of states): 25 to 27 s each on 16 vCPUs (AMD EPYC).", "Of these, the runs added for the analysis of the shells (methods run: r²SCAN+rVV10) used 6.7 vCPU-minutes.", "Of these, the runs added for the analysis of the Fermi level (methods run: r²SCAN+rVV10) used 7.2 vCPU-minutes.", "A calculation may also rest on runs that weren't added for it."]}}